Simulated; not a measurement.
{"formula": "Ag3ReBr6Cl2", "space_group": "C2/m", "property": "relaxed structure and formation energy", "method": {"name": "r²SCAN+rVV10", "program": "dft"}, "notes": ["A learned potential took the relaxation's first steps, and DFT finished it. No distortion of lower symmetry was looked for, except any that an order of spins or orbitals brings, so the crystal may be unstable against one.", "The values with spin–orbit coupling rest on a further run, with no atom moved and the spins started along c. All the others leave it out.", "The hull is built from a list of measured and predicted phases of these elements, in the same method. Most of those were relaxed by a learned potential and then loosely by DFT, which in a few left the potential's cell as it was.", "In our tests the cohesive energies of 22 transition metals missed by 0.4 eV per atom on average, and a compound carries its elements' errors in proportion.", "The states at the Fermi level are averaged over about 0.1 eV.", "A label such as Ag1 counts that element's sites, in the structure's order.", "The formation energy is relative to fcc Ag, hcp Re, solid Br₂ and Cl₂ molecules.", "Our list of phases has no other structure of this formula, so none was compared.", "Without a U, r²SCAN+rVV10 can turn an insulating oxide or halide with moments into a metal.", "The magnetic orders were compared without spin–orbit coupling, which is strong on Re, and can change which is lowest.", "r²SCAN+rVV10 can give a metal moments that are too large, or that the real one lacks, and can choose the wrong order."], "values": {"formation_energy_eV_per_atom": -0.466, "energy_above_hull_meV_per_atom": 40, "cohesive_energy_eV_per_atom": 2.88, "band_gap_eV": 0.0, "states_at_fermi_level_per_eV_per_atom": 0.38, "unenhanced_sommerfeld_coefficient_mJ_per_K2_per_mol_of_atoms": 0.89, "density_g_per_cm3": 5.55, "volume_Å3_per_atom": 26.42, "magnetic_order": "ferromagnetic", "kind_of_order_is_decided_in_this_method": true, "net_moment_μB_per_formula_unit": 2.0, "formation_energy_with_spin_orbit_eV_per_atom": -0.459, "band_gap_with_spin_orbit_eV": 0.0, "states_at_fermi_level_with_spin_orbit_per_eV_per_atom": 0.37, "dimensions_of_bonding": 3, "is_polar": false, "nearest_neighbours_Å": {"Re–Br": 2.49, "Ag–Cl": 2.51}, "neighbours": {"Ag1": "2 Cl at 2.51 Å (180° apart) and 4 Br at 3.03 Å [AgCl₂Br₄ octahedron, angles 78 to 102°]", "Ag2": "2 Cl at 2.52 Å (180° apart) and 4 Br (2 at 2.86 and 2 at 2.90 Å) [AgCl₂Br₄ octahedron, angles 76 to 104°]", "Re": "6 Br (2 at 2.49 and 4 at 2.51 Å) [ReBr₆ octahedron]", "Br1": "1 Re at 2.49 Å and 2 Ag at 2.86 Å", "Br2": "1 Re at 2.51 Å and 2 Ag at 2.90 and 3.03 Å", "Cl": "3 Ag (1 at 2.51 and 2 at 2.52 Å)"}, "shortest_distances_of_other_pairs_Å": {"Ag–Ag": 3.7}, "lowest_mixture_of_other_formulas": [{"formula": "Ag5Br6", "space_group": "C2/m", "share_of_atoms": 0.393, "formation_energy_eV_per_atom": -0.418, "structure_is_from": "Alexandria"}, {"formula": "Ag2ReBr6", "space_group": "R-3", "share_of_atoms": 0.321, "formation_energy_eV_per_atom": -0.43, "structure_is_by_analogy": true}, {"formula": "ReBrCl4", "space_group": "P-1", "share_of_atoms": 0.25, "formation_energy_eV_per_atom": -0.762, "structure_is_from": "OQMD"}, {"formula": "ReBr5", "space_group": "P-1", "share_of_atoms": 0.036, "formation_energy_eV_per_atom": -0.356, "structure_is_from": "OQMD"}], "energy_above_that_mixture_meV_per_atom": 40}, "structure": {"cell": {"a": 14.225, "b": 7.409, "c": 6.184, "beta": 103.42}, "sites": [["Ag", "2a", 0, 0, 0], ["Ag", "4f", 0.25, 0.25, 0.5], ["Re", "2d", 0, 0.5, 0.5], ["Br", "4i", 0.3856, 0, 0.7497], ["Br", "8j", 0.0962, 0.2584, 0.7374], ["Cl", "4i", 0.165, 0, 0.2552]], "relaxed_in": "r²SCAN+rVV10", "before_relaxation": {"source": "a calculated one from the Alexandria database", "space_group": "C2/m", "cell": {"a": 14.704, "b": 7.706, "c": 6.376, "beta": 106.15}, "sites": [["Ag", "2a", 0, 0, 0], ["Ag", "4f", 0.25, 0.25, 0.5], ["Re", "2d", 0, 0.5, 0.5], ["Br", "4i", 0.3873, 0, 0.7316], ["Br", "8j", 0.0959, 0.2686, 0.7394], ["Cl", "4i", 0.162, 0, 0.2674]]}}, "notes_on_the_results": {"notes": ["Through its 4 Br and 2 Cl, Ag1 shares corners with 8 Ag (Ag–Cl/Br–Ag 129 to 138°) and 4 Re. Through its 4 Br and 2 Cl, Ag2 shares edges with 2 Ag and 2 Re, and corners with 4 Ag (Ag–Cl/Br–Ag 129 to 138°). Through its 6 Br, Re shares edges with 4 Ag, and corners with 4 Ag.", "Its Fermi level lies about 0.5 eV below a gap of about 0.5 eV, with 1 hole between them for every 12 atoms."], "on_the_method": {"known_error": "On compounds with a large volume per atom in our tests, it missed measured formation enthalpies by 0.06 eV per atom and volumes by 1.7% on average. Its competing phases and elements may have used any of our builds. Put on one zero, their energies agreed within 0.13 meV per atom in nine of ten, but about one magnetic run in fifty ended in another state."}}, "run_times": {"relaxation_and_ground_state": ["The learned potential PET-MAD, first guess at the structure, which DFT may not use (12 atoms): 15 s on 4 vCPUs (AMD EPYC).", "r²SCAN+rVV10 single point, 2 runs (12 atoms): 24 s (96 k-points, light settings) and 45 s (32 k-points, spin-polarised) on 4 vCPUs (Intel Xeon).", "r²SCAN+rVV10 single point, 21 runs (spin-polarised): from 6 s (12 atoms, 96 k-points, light settings) to 4.0 min (48 atoms, 96 k-points) on 16 vCPUs (Intel Xeon), summing to 15 min.", "r²SCAN+rVV10 relaxation (12 atoms, 120 k-points, spin-polarised, 6 steps): 29 s on 16 vCPUs (Intel Xeon).", "r²SCAN+rVV10 single point with band energies, 3 runs (12 atoms, 384 k-points, spin-polarised): from 35 s (bands at 15 k-points) to 66 s (bands at 45 k-points) on 16 vCPUs (Intel Xeon), summing to 2.5 min.", "r²SCAN+rVV10 single point with density of states (12 atoms, 60 k-points, 480-point k-mesh for the density of states, spin-polarised): 40 s on 16 vCPUs (Intel Xeon).", "r²SCAN+rVV10+SOC single point with density of states (12 atoms, 60 k-points, 480-point k-mesh for the density of states): 86 s on 16 vCPUs (Intel Xeon).", "Together these used 5.3 vCPU-hours."]}}